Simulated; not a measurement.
{"formula": "RbCdI3·H2O", "space_group": "Cc", "property": "orbital make-up of the electronic states", "method": {"name": "r²SCAN+rVV10, with Löwdin's projections of the states", "program": "our DFT code", "known_error": "In our tests on 61 crystals, our DFT code and VASP agreed within 0.05 eV on a centre and 1 point on a share nine times in ten, but another choice of orbitals often changes a share by 10 to 60% of itself, and typically moves a centre by 0.1 eV, or by 0.3 for an early metal's d and 0.7 for a metal's p."}, "notes": ["Our DFT code projects the states on free atoms' orbitals, made orthogonal by Löwdin's method, and our own script averages over energy, so counts and shares are approximate.", "A shell's centre is the mean energy of the middle 80% of its filled states, over all its element's atoms, and its marks are the means around their 10% and 90% points. Its count includes its share of the bonds, so a formally empty shell has one too.", "What a shell has below the lowest energy that is counted, as in the 2s bands of N, O and F, is left out, so its count can be short.", "In our tests against measurement (in arXiv:1505.05245 and arXiv:2007.11150), r²SCAN put the d states of Zn and Cd 1.6 to 3.2 eV too high.", "Energies are from the valence-band top, and states are counted down to −12 eV, or −17 for Rb 4p and Cd 4d. A shell may have gaps between its marks, so its centre is a mean and needn't be a level. Weight in a distant band can pull a mark far out, and the centre too.", "The shares of the highest filled and the lowest empty state are means over any states that are degenerate with them. Those within 0.3 eV can differ, since a flatter band nearby can outweigh that state.", "These states are calculated without spin–orbit coupling, which would split I 5p and Rb 4p.", "The remaining notes are on the crystal's structure and ground state.", "The gap in r²SCAN+rVV10 is typically 20 to 30% too narrow, by our tests.", "With spin–orbit coupling a gap in r²SCAN+rVV10 is usually too narrow, so it needn't be nearer the real one than the gap without."], "caution": "Some of these results are doubtful; see the notes after them.", "values": {"filled_shells": {"Rb 4p": {"electrons_per_atom": 6.0, "centre_eV": -9.46, "lower_mark_eV": -9.5, "upper_mark_eV": -9.4}, "Cd 4d": {"electrons_per_atom": 10.0, "centre_eV": -7.54, "lower_mark_eV": -7.7, "upper_mark_eV": -7.5}, "O 2p": {"electrons_per_atom": 5.0, "centre_eV": -4.49, "lower_mark_eV": -7.9, "upper_mark_eV": -2.2}, "H 1s": {"electrons_per_atom": 0.4, "centre_eV": -7.39, "lower_mark_eV": -7.9, "upper_mark_eV": -4.0}, "I 5p": {"electrons_per_atom": 5.6, "centre_eV": -1.04, "lower_mark_eV": -2.7, "upper_mark_eV": -0.2}}, "shares_within_0.3_eV_of_the_valence_band_top_percent": {"I 5p": 97, "Cd 4d": 1, "O 2p": 1, "the rest": 1}, "shares_within_0.3_eV_of_the_conduction_band_bottom_percent": {"I 5p": 26, "the rest": 74}, "shares_of_the_highest_filled_state_percent": {"I 5p": 97, "O 2p": 1, "Cd 4d": 1, "the rest": 1}, "shares_of_the_lowest_empty_state_percent": {"I 5p": 23, "the rest": 77}}, "structure": {"cell": {"a": 10.928, "b": 9.801, "c": 8.781, "beta": 90.88}, "sites": [["Rb", "4a", 0, 0.1122, 0], ["Cd", "4a", 0.1093, 0.4669, 0.6716], ["O", "4a", 0.4981, 0.3578, 0.8247], ["H", "4a", 0.0659, 0.19, 0.3733], ["H", "4a", 0.4268, 0.3063, 0.8549], ["I", "4a", 0.1973, 0.2038, 0.6634], ["I", "4a", 0.2824, 0.3287, 0.1626], ["I", "4a", 0.4471, 0.0077, 0.4187]], "relaxed_in": "r²SCAN+rVV10", "starting_structure": "a calculated one from the Materials Project"}, "ground_state": {"method": "r²SCAN+rVV10", "program": "our DFT code", "energy_above_hull_meV_per_atom": 11, "magnetic_order": "none"}, "notes_on_the_results": {"notes": ["The highest energy at which Rb 4p holds most of the states is −9.39 eV, and the next band begins 1.45 eV above that.", "The rest of the states lies in shells that aren't named, such as most elements' outer s, or in no orbital, as between the atoms. At the conduction-band bottom it is so large that the named shells are a poor description. Most metals' empty p shells aren't projected on, so their neighbours' counts and shares take in part of that weight."]}, "run_times": {"this_property": ["Our DFT code, r²SCAN+rVV10 single point with density of states (16 atoms, 48 k-points, 448-point k-mesh for the density of states): 93 s on 16 vCPUs (AMD EPYC)."]}}